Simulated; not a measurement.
{"formula": "Rb5Br4Cl", "space_group": "I4/mmm", "property": "spin–orbit splittings at the band edges", "method": {"name": "r²SCAN with spin–orbit coupling", "program": "dft", "known_error": "In our tests on 11 semiconductors with no atom heavier than tellurium, r²SCAN's split-off energies were typically 5% under the measured ones (in Carrier and Wei, arXiv:cond-mat/0403409), while its gaps are usually too narrow, and its spin splittings have had only one test against measurement (Sakano et al., arXiv:1205.3005)."}, "notes": ["The bands, and so the gap, were made self-consistent with spin–orbit coupling, with no atom moved.", "The crystal has an inversion, which with time reversal keeps every level twofold, so no band's spins are split.", "The remaining notes are on the crystal's structure and ground state.", "The gap of a halide in r²SCAN+rVV10 is typically 25 to 35% too narrow, by our tests."], "structure": {"cell": {"a": 4.805, "c": 33.927}, "sites": [["Rb", "2a", 0, 0, 0], ["Rb", "4e", 0, 0, 0.2], ["Rb", "4e", 0, 0, 0.4027], ["Br", "4e", 0, 0, 0.0994], ["Br", "4e", 0, 0, 0.3011], ["Cl", "2b", 0, 0, 0.5]], "relaxed_in": "r²SCAN+rVV10", "starting_structure": "a calculated one from the Alexandria database"}, "values": {"r²SCAN_gap_without_the_coupling_eV": 5.01, "r²SCAN_gap_with_the_coupling_eV": 4.85, "valence_top_at": "Γ", "conduction_bottom_at": "Γ", "valence_spin_splitting_meV": 0, "valence_spin_splitting_coefficient_α_eV_Å": 0, "conduction_spin_splitting_meV": 0, "conduction_spin_splitting_coefficient_α_eV_Å": 0}, "ground_state": {"method": "r²SCAN+rVV10", "program": "dft", "energy_above_hull_meV_per_atom": 8, "magnetic_order": "none"}, "notes_on_the_results": {"notes": ["Without the coupling, neither edge is a threefold level that lies clear of the other bands, so no split-off energy is given."]}, "run_times": {"this_property": ["r²SCAN single point, 2 runs (10 atoms): 7 s (25 k-points) and 11 s (128 k-points) on 4 vCPUs (AMD EPYC).", "r²SCAN single point with band energies, 2 runs (10 atoms, 25 k-points): 6 s (bands at 4 k-points) and 11 s (bands at 31 k-points) on 4 vCPUs (AMD EPYC).", "r²SCAN+SOC single point with band energies (10 atoms, 25 k-points, with a search for the band edges over many further k-points): 9 s on 16 vCPUs (Intel Xeon).", "Together these used 4.7 vCPU-minutes."]}}